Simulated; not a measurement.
{"formula": "AuSbAs", "space_group": "P2_13", "property": "Mössbauer parameters", "of": {"nucleus": "197Au"}, "method": {"name": "r²SCAN", "program": "dft", "known_error": "Those of linear gold(I) were 11 to 38% too small, and those of square-planar gold(III) up to 1.9 mm/s off, most of all where the measured one is near zero."}, "notes": ["Spin–orbit coupling is left out, which can move the gradients at and beside Au and Sb. In our tests it moved some heavy elements' by next to nothing, and Bi's in Bi₂Se₃ by over half."], "structure": {"cell": {"a": 6.493}, "sites": [["Au", "4a", 0.0105, 0.0105, 0.0105], ["Sb", "4a", 0.3808, 0.3808, 0.3808], ["As", "4a", 0.6179, 0.6179, 0.6179]], "relaxed_in": "r²SCAN", "starting_structure": "a calculated one from the Alexandria database"}, "values": {"sites": {"Au": {"isomer_shift_mm_per_s": null, "quadrupole_splitting_mm_per_s": 0.0, "Vzz_1e21_V_per_m2": -0.033, "asymmetry": 0, "Vzz_axis": "along ⟨111⟩"}}}, "ground_state": {"method": "r²SCAN", "program": "dft", "energy_above_hull_meV_per_atom": 27, "magnetic_order": "none"}, "notes_on_the_results": {"notes": ["The parameters are for atoms at rest. Velocities are for the γ ray of 77.3 keV. The splitting has the sign of eQVzz, for the ground level's tabulated quadrupole moment Q of +547 mb (Stone, IAEA, INDC(NDS)-0833, 2021).", "At Au the isomer shift comes out as +2.28 mm/s.", "By Löwdin's projections in the DFT code, Au's d orbitals hold 9.49 electrons, and dxy + dx²−y² − (dxz + dyz)/2 − dz² is −0.03, with z along the axis of Vzz. These counts move charge from anions to cations, so they compare only between sites with like neighbours, and to about 0.03 electron. A positive imbalance makes Vzz more positive, but uneven p orbitals, which aren't counted, often outweigh it.", "The isomer shift is against a source in Pt, from the density at the nucleus by a straight line that is fitted to the measured shifts of 12 sites. It misses those by nearly a fifth of their range, so the shift isn't given as a value."]}, "run_times": {"this_property": ["r²SCAN single point with electric field gradients (12 atoms, 686 k-points): 52 s on 4 vCPUs (Intel Xeon).", "r²SCAN single point with electric field gradients on a coarser k-mesh as a check (12 atoms, 432 k-points): 59 s on 4 vCPUs (Intel Xeon).", "r²SCAN single point (12 atoms, 432 k-points): 26 s on 4 vCPUs (AMD EPYC).", "Together these used 9.1 vCPU-minutes."]}}